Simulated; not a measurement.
{"formula": "SnO", "space_group": "Pmn2_1", "property": "point defect", "of": {"defect": "Fe on Sn's site"}, "method": {"name": "r²SCAN+rVV10 supercell at one k-point, searched from several starting structures in PBEsol, corrected for its size, and set against HSE06's band edges", "program": "VASP 6.6.1, with our DFT code for the band edges and the permittivity, and pydefect 0.10.1 for the correction", "known_error": "Twenty-nine levels of Ti to Cu, nearly all in tetrahedral semiconductors, were 0.2 eV from measured ones on average, but both in gaps of over 3.5 eV were 0.8 too high; formation energies were 0.5 eV off for Schottky and Frenkel pairs, nearly all in halides, and a like calculation of neutral oxygen vacancies was 0.8 eV off."}, "notes": ["Charges from +2 to −4 were calculated, in a supercell of 48 atoms whose images lie 9.9 Å apart. There, at one mean-value k-point, away from Γ, VASP relaxed 42 defect structures with PBEsol, and then, with r²SCAN+rVV10, the best at each charge that the defect held. A relaxation stops, often at its first step in the second functional, once it is predicted to gain under 4 meV more in the first or 8 meV in the second, and that gain is counted. One that runs out of steps may have up to 50 meV left. The size correction (after Kumagai and Oba) uses a static permittivity of 9.5 to 13.9 by axis.", "An electron that might trap itself beside it wasn't sought. Only the nearest neighbours are listed, so longer bonds may be left out.", "The remaining notes are on the crystal's structure and ground state.", "A real form can lie above another if it is made at high pressure or temperature. DFT can also misrank two forms, as r²SCAN puts rutile above anatase, and hcp Co above bcc.", "The gap in r²SCAN+rVV10 is typically 20 to 30% too narrow, by our tests."], "caution": "Some of these results are doubtful; see the notes after them.", "values": {"stable_charges": null, "transition_levels": null, "formation_energy_with_fermi_level_at_valence_band_top_eV": null, "formation_energy_with_fermi_level_in_mid_gap_eV": null}, "structure": {"cell": {"a": 3.303, "b": 5.757, "c": 4.001}, "sites": [["Sn", "2a", 0, 0.2295, 0], ["O", "2a", 0, 0.8936, 0.2156]], "relaxed_in": "r²SCAN+rVV10", "starting_structure": "a calculated one from the Materials Project"}, "ground_state": {"method": "r²SCAN+rVV10", "program": "our DFT code", "energy_above_hull_meV_per_atom": 130, "magnetic_order": "none"}, "notes_on_the_results": {"notes": ["The band edges are HSE06's, by our DFT code, 2.1 eV apart. Aligned by the mean electrostatic potential, HSE06's valence-band top lies 0.27 eV below r²SCAN+rVV10's, and its conduction-band bottom 0.16 eV above r²SCAN+rVV10's, whose gap is 1.65 eV with the supercell's settings. These values leave out spin–orbit coupling, which narrows the ground state's gap by 0.08 eV. Unless it is said below, a deep level stays put while those edges move, so its depth changes by that edge's shift.", "The defect's levels aren't settled, since at a charge of −3 and −4 the whole cell rearranged. Started from the same rearrangement, the perfect supercell gains nothing that matters in PBEsol, so the rearrangement is the defect's own, and reaches too far for this cell.", "The study goes on without counting those runs of the defect, so none of the numbers below is settled. As the Fermi level rises through the gap, the defect's charge goes from +1 to 0. (+1/0) lies 0.02 eV above the valence-band top and 2.06 eV below the conduction-band bottom.", "At a charge of 0, with four unpaired electrons and 91% of the atoms' spin on one Fe, it has 3 O at 1.87 Å, where Sn had 3 O at 2.12 Å, and lies 1.0 Å off the site. At a charge of +1, with five unpaired electrons and 80% of the atoms' spin on one Fe, it has 3 O at 1.85 Å, where Sn had 3 O at 2.12 Å, and lies 1.1 Å off the site.", "Formation energy, not settled: 0.87 eV with the Fermi level in mid-gap (0.84 eV at the valence-band top and 0.87 eV at the conduction-band bottom), under the conditions of growth that favour the defect most, with chemical potentials, counted from the elements at 0 K, of 0.00 eV for Fe and 0.00 eV for Sn, in equilibrium with elemental Fe and elemental Sn. These energies put the crystal 130 meV per atom above its competing phases of other formulas, so it is taken as level with them, which narrows the chemical potentials' range or fixes them.", "At a charge of −3 and −4 at least one starting structure didn't settle, or rearranged the whole cell, and is left out. Where Fe has a partly filled d or f shell, its levels are less sure, since r²SCAN misplaces such a shell. The spin isn't settled, since with three unpaired electrons the charge of +1 lies only about 0.04 eV higher than with five. (+1/0) lies inside r²SCAN+rVV10's own valence band, and is in the gap only if it really stays put while that edge moves to HSE06's.", "These further numbers aren't settled. States at a charge of −3 and −4 aren't counted, since the whole cell rearranged. If they are counted, then by r²SCAN+rVV10's own states, at +2, +1, 0, −1, −2, −3 and −4, the uncounted state at a charge of −3 misses being stable by 0.73 eV, and the uncounted state at a charge of −4 misses being stable by 1.64 eV.", "The remaining notes are on the crystal's structure and ground state.", "Another structure of this formula, a measured one (COD 1100021) in space group P4/nmm, lies 91 meV per atom below the crystal."]}, "run_times": {"this_property": ["Our DFT code, r²SCAN single point, 2 runs (4 atoms): 3 s (120 k-points) and 7 s (490 k-points) on 4 vCPUs (Intel Xeon 6975P-C).", "Our DFT code, r²SCAN single point with band energies, 3 runs (4 atoms, 120 k-points): from 3 s (bands at 20 k-points) to 8 s (bands at 151 k-points) on 4 vCPUs, summing to 15 s.", "Our DFT code, HSE06 single point with band energies (4 atoms, 120 k-points, bands at 5 k-points): 32 s on 16 vCPUs (AMD EPYC).", "Our DFT code, r²SCAN single point with band energies (4 atoms, 315 k-points, bands at 4 k-points): 5 s on 4 vCPUs (AMD EPYC).", "Our DFT code, r²SCAN DFPT Γ-point phonons, permittivity and Born charges with their ground state (4 atoms, 180 k-points, further k-points of its own for the field's response): 30 s on 4 vCPUs (Intel Xeon 6975P-C).", "pydefect, finite-size charge corrections, 48 runs: 1 to 4 s each on 4 vCPUs, summing to 1.9 min.", "Its runs, timed or not, include those on the perfect crystal, and any on an element, but not those behind its hull of competing phases."]}}